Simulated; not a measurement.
{"formula": "MnRh5B2", "space_group": "Immm", "property": "magnetic ground state among collinear orders", "method": {"name": "r²SCAN", "program": "dft", "known_error": "On metals of V to Ni other than oxides and halides in our tests, it told rightly whether a magnet has a net moment or is an antiferromagnet in 82 of 96, made strong magnets' net moments 14% too large on average, and gave moments to 13 of 22 that have no magnetic order. Its competing phases and elements may have used any of our builds. Put on one zero, their energies agreed within 0.13 meV per atom in nine of ten, but about one magnetic run in fifty ended in another state."}, "notes": ["The moments are spins alone, and a site's is that within a sphere whose radius is about 0.4 of its atom's shortest bond.", "A label such as Rh1 counts that element's sites, in the structure's order.", "Plain r²SCAN's moments in the antiferromagnetic metals that we tested were about right where the measured ones are large, but 1 to 2 μB too high where those are about 2 μB or less. Plain r²SCAN also gives moments, small or large, to many metals that have no magnetic order."], "caution": "Some of these results are doubtful; see the notes after them.", "values": {"magnetic_order": "antiferromagnetic", "kind_of_order_is_decided_in_this_method": true, "net_moment_μB_per_formula_unit": 0.0, "site_moments_μB": {"Mn": [4.06, -4.06], "Rh1": [0.29, -0.29], "Rh2": [0.1, -0.1, 0.01, -0.01]}, "list_of_orders": [{"order": "spins opposed in none of the Mn–Mn pairs at 2.86 Å, none at 5.54 Å and all at 6.94 Å", "energy_meV_per_magnetic_atom": -9.5}, {"order": "spins opposed in all of the Mn–Mn pairs at 2.86 Å, none at 5.54 Å and half at 6.94 Å", "energy_meV_per_magnetic_atom": -8.2}, {"order": "the ground state's order (spins opposed in half of the Mn–Mn pairs at 2.86 Å, none at 5.54 Å and 1/4 at 6.94 Å)", "energy_meV_per_magnetic_atom": -7.2}, {"order": "parallel spins", "energy_meV_per_magnetic_atom": 0}]}, "structure": {"cell": {"a": 2.843, "b": 5.54, "c": 12.459}, "sites": [["Mn", "2a", 0, 0, 0], ["Rh", "2d", 0.5, 0, 0.5], ["Rh", "8l", 0, 0.2473, 0.3462], ["B", "4j", 0.5, 0, 0.2842]], "relaxed_in": "r²SCAN", "starting_structure": "a calculated one from the Alexandria database"}, "ground_state": {"method": "r²SCAN", "program": "dft", "energy_above_hull_meV_per_atom": 28}, "notes_on_the_results": {"notes": ["By their coarse meshes of k-points, the list's energies can be several meV off.", "Spins are opposed in half of the Mn–Mn pairs at 2.84 Å. The spins form (101) layers 2.8 Å apart, two up and two down.", "This is the lowest state found from nine collinear starts. The list's distances and energies, per Mn, are from rougher runs with fewer k-points, on the structure relaxed from parallel spins. With the two compared states relaxed and with the full k-points, this state lies 17.3 meV per Mn below parallel spins. The order that is lowest in the list ends 10.4 meV per Mn above this one. The list leaves out further states, from +3.6 up.", "In its magnetic order, a distortion shifts atoms by up to 0.02 Å, which is averaged out in the structure that is given."]}}